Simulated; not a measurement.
{"formula": "La2Cu2Ge", "space_group": "C2/m", "property": "magnetic moments under pressure", "method": {"name": "r²SCAN, from cells of slightly less and more volume with the shape and atoms relaxed, at 0 K", "program": "dft", "known_error": "In our tests of r²SCAN on three strongly magnetic metals, the net moment's fall with pressure was within 12% of the measured one in two of them, but three times too small in YFe₂, and in 29 crystals whose d ln m/d ln V was 1 or more, another meta-GGA found no magnetic order in half, and typically differed by a factor of two in the rest."}, "caution": "Some of these results are doubtful; see the notes after them.", "values": {"log_moment_slope_with_log_volume": null, "hydrostatic_bulk_modulus_GPa": 54.6}, "structure": {"cell": {"a": 10.96, "b": 4.257, "c": 11.332, "beta": 116.75}, "sites": [["La", "4i", 0.0965, 0, 0.3933], ["La", "4i", 0.3085, 0, 0.8656], ["Cu", "4i", 0.041, 0, 0.9137], ["Cu", "4i", 0.3908, 0, 0.3888], ["Ge", "4i", 0.4165, 0, 0.1766]], "relaxed_in": "r²SCAN", "starting_structure": "a calculated one from the Alexandria database"}, "ground_state": {"method": "r²SCAN", "program": "dft", "energy_above_hull_meV_per_atom": 90, "magnetic_order": "ferromagnetic", "kind_of_order_is_decided_in_this_method": false}, "notes_on_the_results": {"notes": ["With 2% less and more volume (steps of 0.02 in ln V), and the shape and atoms relaxed, in the same magnetic order, the pressure changes by +1.11 and −1.07 GPa, which is a bulk modulus of 54.6 GPa. Each 1% of volume changes a by 0.37%, b by 0.13% and c by 0.33%, and the angles too.", "The integral of the spin density's size, which is 0.07 μB per atom, changes by +2.80% when squeezed and by −6.51% when stretched. Those make no single slope, as where the spin state changes. The squeezed side alone gives a d ln m/d ln V of −1.40 and the stretched side −3.26, and neither counts as a result.", "The remaining notes are on the crystal's structure and ground state.", "The magnetic order is undecided, since a rougher run with opposed spins, which are slight within the atomic spheres, ended near or below parallel spins and wasn't followed up. DFT often gives a metal weak moments that the real one lacks, so this one's may not be real."]}, "run_times": {"this_property": ["r²SCAN relaxation in a fixed cell, 7 runs (10 atoms, 450 k-points, spin-polarised): from 97 s (2 steps) to 3.6 min (4 steps) on 16 vCPUs (Intel Xeon), summing to 19 min."]}}